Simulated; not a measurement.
{"formula": "BaZnSi", "space_group": "P6_3/mmc", "property": "orbital make-up of the electronic states", "method": {"name": "r²SCAN, with Löwdin's projections of the states", "program": "our DFT code", "known_error": "In our tests on 61 crystals, our DFT code and VASP agreed within 0.05 eV on a centre and 1 point on a share nine times in ten, but another choice of orbitals often changes a share by 10 to 60% of itself, and typically moves a centre by 0.1 eV, or by 0.3 for an early metal's d and 0.7 for a metal's p."}, "notes": ["Our DFT code projects the states on free atoms' orbitals, made orthogonal by Löwdin's method, and our own script averages over energy, so counts and shares are approximate.", "A shell's centre is the mean energy of the middle 80% of its filled states, over all its element's atoms, and its marks are the means around their 10% and 90% points. Its count includes its share of the bonds, so a formally empty shell has one too.", "In our tests against measurement (in arXiv:1505.05245 and arXiv:2007.11150), r²SCAN put the d states of Zn and Cd 1.6 to 3.2 eV too high.", "Energies are from the Fermi level, and states are counted down to −17 eV. A shell may have gaps between its marks, so its centre is a mean and needn't be a level. Weight in a distant band can pull a mark far out, and the centre too.", "Densities of states are of both spins, and are converged to about 5%, except beside narrow peaks and in dips. Those at the Fermi level are averaged over about 0.1 eV, so beside a steep edge they take in its tail.", "The rest of the states lies in shells that aren't named, such as most elements' outer s, or in no orbital, as between the atoms. Most metals' empty p shells aren't projected on, so their neighbours' counts and shares take in part of that weight.", "The empty d shell of Ba is projected on for the shares, and not for the counts.", "The d shell of Ba is wide enough to take in part of the neighbours' states, so its weight at the Fermi level can be too high.", "These states are calculated without spin–orbit coupling, which would split Ba 5p.", "The remaining notes are on the crystal's structure and ground state.", "A crystal with this formula and space group has been made, but this one began from another, predicted structure, and needn't have the same arrangement of atoms."], "values": {"filled_shells": {"Ba 5p": {"electrons_per_atom": 6.0, "centre_eV": -13.74, "lower_mark_eV": -14.0, "upper_mark_eV": -13.4}, "Zn 3d": {"electrons_per_atom": 10.0, "centre_eV": -7.37, "lower_mark_eV": -7.7, "upper_mark_eV": -7.0}, "Si 3p": {"electrons_per_atom": 4.2, "centre_eV": -1.79, "lower_mark_eV": -5.0, "upper_mark_eV": -0.7}}, "states_at_the_fermi_level_per_eV_per_atom": 0.23, "mean_states_per_eV_per_atom_in_ranges_from_the_fermi_level": {"−1.5 to 0 eV": 0.61, "−0.3 to 0 eV": 0.18, "0 to 0.3 eV": 0.39, "0 to 1.5 eV": 0.42}, "shares_at_the_fermi_level_percent": {"Ba 5d": 47, "Si 3p": 32, "Zn 3d": 1, "the rest": 20}, "states_at_the_fermi_level_per_eV_per_atom_of_its_element": {"Ba 5d": 0.33, "Zn 3d": 0.007, "Si 3p": 0.23}}, "structure": {"cell": {"a": 4.344, "c": 19.691}, "sites": [["Ba", "2a", 0, 0, 0], ["Ba", "2b", 0, 0, 0.25], ["Zn", "4f", "1/3", "2/3", 0.1247], ["Si", "4f", "1/3", "2/3", 0.6249]], "relaxed_in": "r²SCAN", "starting_structure": "a calculated one from the Alexandria database"}, "ground_state": {"method": "r²SCAN", "program": "our DFT code", "energy_above_hull_meV_per_atom": 0, "magnetic_order": "none"}, "notes_on_the_results": {"notes": ["Within 1.5 eV of the Fermi level the density of states, per eV and atom and averaged over about 0.1 eV, is highest (1.17) at −0.95 eV. It stays above half of that from −1.38 to −0.68 eV. Within 1.5 eV of the Fermi level it is lowest (0.12) at the upper end of that range."]}, "run_times": {"this_property": ["Our DFT code, r²SCAN single point with density of states, 2 runs (12 atoms, 300 k-points, 1,296-point k-mesh for the density of states): 13 to 17 s each on 16 vCPUs (AMD EPYC).", "Of these, the runs added for the analysis of the shells (methods run: r²SCAN) used 3.5 vCPU-minutes.", "Of these, the runs added for the analysis of the Fermi level (methods run: r²SCAN) used 4.5 vCPU-minutes.", "A calculation may also rest on runs that weren't added for it."]}}